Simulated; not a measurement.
{"formula": "Ag2CdSnS4", "space_group": "I-42m", "property": "point defect", "of": {"defect": "Sn on Cd's site"}, "method": {"name": "HSE06 supercell at one k-point, with the atoms held where r²SCAN+rVV10 left them after a search in PBEsol, and corrected for its size", "program": "VASP 6.6.1, with our DFT code for the band gap and the permittivities, and pydefect 0.10.1 for the correction", "known_error": "This sort of defect wasn't checked systematically, but donors' levels deeper than 0.1 eV were 0.3 eV from measured ones on average, and anion vacancies' 0.5 eV."}, "notes": ["Charges from +2 to 0 were calculated, in a supercell of 48 atoms whose images lie 10.8 Å apart. There, at one mean-value k-point, away from Γ, VASP relaxed nine defect structures with PBEsol, and then, with r²SCAN+rVV10, the best at each charge that the defect held. A relaxation stops, often at its first step in the second functional, once it is predicted to gain under 4 meV more in the first or 8 meV in the second, and that gain is counted. One that runs out of steps may have up to 50 meV left. The size correction (after Kumagai and Oba) uses a static permittivity of 9.0 to 10.2 by axis.", "The remaining notes are on the crystal's structure and ground state.", "r²SCAN+rVV10 puts Cu's and Ag's filled d levels too high, so such a compound's gap is typically 0.6 to 1.1 eV too narrow, and can close."], "caution": "Some of these results are doubtful; see the notes after them.", "values": {"host_band_gap_eV": 1.31, "stable_charges": [2, 0], "further_charges_may_be_stable": true, "transition_levels": [{"charges": "+2/0", "above_valence_band_eV": 0.68, "below_conduction_band_eV": 0.63}]}, "structure": {"cell": {"a": 5.705, "c": 11.887}, "sites": [["Ag", "4d", 0, 0.5, 0.25], ["Cd", "2a", 0, 0, 0], ["Sn", "2b", 0, 0, 0.5], ["S", "8i", 0.24, 0.24, 0.3784]], "relaxed_in": "r²SCAN+rVV10", "starting_structure": "a calculated one from the Alexandria database"}, "ground_state": {"method": "r²SCAN+rVV10", "program": "our DFT code", "energy_above_hull_meV_per_atom": 13, "magnetic_order": "none"}, "notes_on_the_results": {"notes": ["VASP then ran HSE06 on three of the defect's structures and on the perfect cell, with the atoms held. Those are the states that were stable in r²SCAN or might become so, and the hybrid hasn't tested any other charge. The valence-band top is the perfect cell's highest level, moved by r²SCAN's step from its k-point to the true top, and the gap of 1.3 eV is HSE06's by our DFT code. These values leave out spin–orbit coupling, which narrows the ground state's gap by 0.03 eV.", "As the Fermi level rises through the gap, the defect's charge goes from +2 to 0. (+2/0) lies 0.68 eV above the valence-band top and 0.63 eV below the conduction-band bottom. It takes more than one electron at once, but there the charge +1 lies 0.02 eV higher, so near that a negative U isn't shown. No negative state was found to be stable in the gap.", "Counting from the valence-band top, the study from r²SCAN+rVV10's energies, in the same gap, has (+2/0) at 0.62 eV.", "At a charge of +2, it has 4 S at 2.45 Å, where Cd had 4 S at 2.55 Å. At a charge of 0, it has 4 S at 2.74 to 2.81 Å, where Cd had 4 S at 2.55 Å, and lies 0.5 Å off the site.", "No run was made at a negative charge, since the search stops where PBEsol shows no level of the defect's own for more electrons, so such a state isn't ruled out. Not every starting structure settled in the search for a distortion that traps an electron at a charge of +2, so a lower state at a charge of +1 may have been missed.", "Places off the site weren't searched at a charge of +2, and so small an ion may lie lower at one. Only the nearest neighbours are listed, so longer bonds may be left out.", "The remaining notes are on the crystal's structure and ground state.", "Another structure of this formula, one from OQMD in space group Pc, lies 7 meV per atom below the crystal."]}, "run_times": {"this_property": ["Our DFT code, r²SCAN single point, 2 runs (8 atoms): 8 s (75 k-points) and 12 s (200 k-points) on 4 vCPUs (AMD EPYC).", "Our DFT code, r²SCAN single point with band energies, 3 runs (8 atoms): from 11 s (5×5×5 k-mesh, bands at 4 k-points) to 25 s (147 k-points, bands at 70 k-points) on 4 vCPUs (AMD EPYC), summing to 48 s.", "Our DFT code, HSE06 single point with band energies (8 atoms, 75 k-points, bands at 1 k-point): 40 s on 16 vCPUs (AMD EPYC).", "Our DFT code, r²SCAN DFPT Γ-point phonons, permittivity and Born charges with their ground state (8 atoms, 200 k-points, 600-point k-mesh for the density and further k-points of its own for the field's response): 59 s on 16 vCPUs (AMD EPYC).", "pydefect, finite-size charge corrections, 11 runs: 2 to 5 s each on 4 vCPUs (AMD EPYC), summing to 37 s.", "Its runs, timed or not, include those on the perfect crystal, and the semilocal search for the defect's structures."]}}